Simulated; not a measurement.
{"formula": "Pt5As2", "space_group": "C2/c", "property": "optical response and colour of a metal", "method": {"name": "r²SCAN", "program": "dft", "known_error": "In our tests on 21 metals, its reflectance near 633 nm missed the measured one by 4 percentage points in the median, but by 19 to 28 in copper, TiN and AuAl₂, and in an earlier test by 38 in VN."}, "notes": ["The spectrum is that of independent particles, without local fields or spin–orbit coupling. The free electrons' damping isn't calculated, but taken as 0.1 eV. The transitions between bands are smeared by 0.1 eV, and their lifetimes, which would smooth peaks and dips, are left out.", "A reflectance is a flat surface's at normal incidence, and the colour is that of its mirror reflection in daylight. They and ε are means over polarisations. The film is free-standing and has that mean ε, and the sunlight is AM1.5G. The sphere is far smaller than the wavelength, and a value for a range is a mean over photon energy.", "The lowest plasmon is taken as the first energy at which ε₁ rises through zero with an ε₂ under 2, or under 5 if that zero is sharp. The strongest peak of energy loss can lie far higher. Over 8 eV ε₁ often grazes zero, so the plasmon can be many eV wide, and another zero could have counted. Its energy hasn't been tested against measurement."], "structure": {"cell": {"a": 11.024, "b": 5.593, "c": 7.582, "beta": 98.18}, "sites": [["Pt", "4e", 0, 0.0974, 0.25], ["Pt", "8f", 0.1187, 0.2583, 0.9655], ["Pt", "8f", 0.137, 0.225, 0.5882], ["As", "8f", 0.1604, 0.4045, 0.2769]], "relaxed_in": "r²SCAN", "starting_structure": "a calculated one from the Open Quantum Materials Database"}, "values": {"unscreened_plasma_energy_of_free_electrons_eV": 3.36, "least_unscreened_plasma_energy_over_polarisations_eV": 2.95, "polarisation_of_plasmon_and_onset": "in the direction in which the crystal conducts best", "lowest_plasmon_eV": 18.4, "interband_onset_eV": null, "reflectance_percent": {"450 nm": 52, "550 nm": 55, "633 nm": 56, "650 nm": 57}, "permittivity_at_633_nm": {"ε1": 0.31, "ε2": 24}, "interband_ε2": {"0.5 eV": 62, "0.75 eV": 42, "1 eV": 43, "1.25 eV": 36, "1.5 eV": 29, "2 eV": 23, "3 eV": 15, "5 eV": 9.3}, "colour_CIELAB": {"L*": 79, "a*": -1, "b*": 3, "C*": 3}, "sunlight_absorbed_by_an_opaque_piece_percent": 41, "daylight_through_a_10_nm_film_percent": 20, "width_of_hyperbolic_range_eV": 0.0, "absorption_of_a_small_sphere_in_water_um2_per_um3": {"400 to 700 nm": 14, "700 to 1350 nm": 4.4}, "mean_interband_ε2_from_800_to_2500_nm": 41}, "ground_state": {"method": "r²SCAN", "program": "dft", "energy_above_hull_meV_per_atom": 0, "magnetic_order": "none"}, "notes_on_the_results": {"notes": ["The free electrons' plasma energy is 3.36 eV (3.6 along b, 3.5 at 13° from c and 3.0 at 21° from a). The plasmon is given for light polarised in the direction in which the crystal conducts best. That polarisation's ε₁ first rises through zero at 1.77 eV, but with an ε₂ of 26 that is too damped to count as a plasmon. The lowest zero that is sharp, or has little loss, is the plasmon at 18.40 eV.", "For light polarised in the direction in which the crystal conducts best, the ε₂ of the transitions between bands is already over 1 at 0.3 eV, the lowest energy that is looked at, so no onset is given. A clear window, in which it stays under 1 just above the plasmon, is looked for only where the plasmon lies under 5 eV.", "At 633 nm, by axis, ε is −0.75 + 25i along b, −0.62 + 21i at 13° from a and 2.3 + 25i at 21° from c. Depending on the polarisation, the reflectance runs from 55 to 58%, a contrast of 3 points.", "The absorption of a small sphere of it in water has no strong, clear peak between 0.5 and 5 eV, but rises to 55 μm² per μm³ by 5 eV. The sphere's plasmon needs ε₁ near −3.5 and a small ε₂.", "From 0.69 eV to 4.10 eV, ε₁ is negative for one polarisation and positive for another. But to count as hyperbolic it has to be larger in size than ε₂ in both, and no such range is 0.05 eV wide. Within that stretch it comes nearest at 0.76 eV, where ε is −6.9 + 42i along b and 7.1 + 47i at 17° from a."]}, "run_times": {"this_property": ["r²SCAN single point with independent-particle optics (14 atoms, 288 k-points, 144-point k-mesh for the optics, 241 bands, k·p interpolation between the k-points): 94 s on 16 vCPUs (AMD EPYC)."]}}